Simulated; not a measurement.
{"formula": "Ag2Al2Te3S", "space_group": "C2", "property": "point defect", "of": {"defect": "Te on Al's site"}, "method": {"name": "r²SCAN+rVV10 supercell at one k-point, searched from several starting structures in PBEsol, corrected for its size, and set against HSE06's band edges", "program": "VASP 6.6.1, with our DFT code for the band edges and the permittivity, and pydefect 0.10.1 for the correction", "known_error": "This sort of defect wasn't checked systematically, but donors' levels deeper than 0.1 eV were 0.4 eV from measured ones on average, and anion vacancies' 0.6 eV; formation energies were 0.5 eV off for Schottky and Frenkel pairs, nearly all in halides, and a like calculation of neutral oxygen vacancies was 0.8 eV off."}, "notes": ["Charges from +3 to −3 were calculated, in a supercell of 48 atoms whose images lie 11.5 Å apart. There, at one mean-value k-point, away from Γ, VASP relaxed 31 defect structures with PBEsol, and then, with r²SCAN+rVV10, the best at each charge that the defect held. A relaxation stops, often at its first step in the second functional, once it is predicted to gain under 4 meV more in the first or 8 meV in the second, and that gain is counted. One that runs out of steps may have up to 50 meV left. The size correction (after Kumagai and Oba) uses a static permittivity of 8.9 to 9.5 by axis.", "Only the nearest neighbours are listed, so longer bonds may be left out.", "The remaining notes are on the crystal's structure and ground state.", "r²SCAN+rVV10 puts Cu's and Ag's filled d levels too high, so such a compound's gap is typically 0.6 to 1.1 eV too narrow, and can close."], "caution": "Some of these results are doubtful; see the notes after them.", "values": {"stable_charges": null, "transition_levels": null, "formation_energy_with_fermi_level_at_valence_band_top_eV": null, "formation_energy_with_fermi_level_in_mid_gap_eV": null}, "structure": {"cell": {"a": 12.931, "b": 6.252, "c": 6.12, "beta": 116.75}, "sites": [["Ag", "4c", 0.1121, 0, 0.8313], ["Al", "4c", 0.1183, 0.4647, 0.3849], ["Te", "2a", 0, 0.7032, 0], ["Te", "4c", 0.2476, 0.2207, 0.2635], ["S", "2b", 0, 0.2751, 0.5]], "relaxed_in": "r²SCAN+rVV10", "starting_structure": "a calculated one, made by putting other elements into a structure from the Materials Project or the Crystallography Open Database and relaxing it with the learned potential PET-OMat"}, "ground_state": {"method": "r²SCAN+rVV10", "program": "our DFT code", "energy_above_hull_meV_per_atom": 37, "magnetic_order": "none"}, "notes_on_the_results": {"notes": ["The band edges are HSE06's, by our DFT code, 2.2 eV apart. Aligned by the mean electrostatic potential, HSE06's valence-band top lies 0.35 eV below r²SCAN+rVV10's, and its conduction-band bottom 0.12 eV above r²SCAN+rVV10's, whose gap is 1.69 eV with the supercell's settings. These values leave out spin–orbit coupling, which narrows the ground state's gap by 0.09 eV. Unless it is said below, a deep level stays put while those edges move, so its depth changes by that edge's shift.", "The defect's levels aren't settled, since at a charge of −3 the whole cell rearranged. Started from the same rearrangement, the perfect supercell gains nothing that matters in PBEsol, so the rearrangement is the defect's own, and reaches too far for this cell.", "The study goes on without counting those runs of the defect, so none of the numbers below is settled. As the Fermi level rises through the gap, the defect's charge goes from +1 to 0, then −1, then −2, then −3. (+1/0) lies 0.59 eV above the valence-band top and 1.56 eV below the conduction-band bottom. (0/−1) lies 1.14 eV above the valence-band top and 1.01 eV below the conduction-band bottom. (−1/−2) lies 1.95 eV above the valence-band top and 0.20 eV below the conduction-band bottom. (−2/−3) lies 2.01 eV above the valence-band top and 0.15 eV below the conduction-band bottom.", "At a charge of +1, it has 1 S at 2.76 Å and 3 Te at 2.91 Å, where Al had 1 S at 2.28 Å and 3 Te at 2.61 Å. At a charge of 0, with one unpaired electron and 71% of the atoms' spin on two Te, it has 1 S at 2.75 Å and 3 Te at 2.87 to 3.34 Å, where Al had 1 S at 2.28 Å and 3 Te at 2.61 Å, and lies 0.8 Å off the site, and one S atom has moved 0.7 Å away from the defect's site. At a charge of −1, it has 1 S at 2.79 Å, 3 Te at 2.85 to 3.62 Å and 1 Ag at 3.32 Å, where Al had 1 S at 2.28 Å and 3 Te at 2.61 Å, and lies 1.1 Å off the site, and one S atom has moved 0.8 Å away from the defect's site. At a charge of −2, with one unpaired electron and 44% of the atoms' spin on one Te, it has 1 S at 2.62 Å, 1 Al at 2.81 Å, 3 Te at 2.99 to 3.50 Å and 1 Ag at 3.04 Å, where Al had 1 S at 2.28 Å and 3 Te at 2.61 Å, and lies 1.3 Å off the site, and one S atom has moved 1.3 Å away from the defect's site. At a charge of −3, it has 1 S at 2.63 Å, 1 Al at 2.64 Å, 1 Ag at 2.89 Å and 1 Te at 3.04 Å, where Al had 1 S at 2.28 Å and 3 Te at 2.61 Å (of which 2 Te are now 3.61 to 3.65 Å away), and lies 1.5 Å off the site, and one S atom has moved 1.5 Å away from the defect's site.", "Formation energy, not settled: 1.80 eV with the Fermi level in mid-gap (1.20 eV at the valence-band top and 0.43 eV at the conduction-band bottom), under the conditions of growth that favour the defect most, with chemical potentials, counted from the elements at 0 K, of 0.00 eV for Te and −1.47 eV for Al, in equilibrium with elemental Te, solid Ag₂Te from the Materials Project and solid AgAlTe₂ from the Materials Project. Under the conditions that favour it least, it costs 0.61 eV more. These energies put the crystal 37 meV per atom above its competing phases of other formulas, so it is taken as level with them, which narrows the chemical potentials' range or fixes them.", "At a charge of −1 the defect can capture a hole from the valence-band top, which frees 1.14 eV. Its luminescence isn't settled, since its levels aren't, so these numbers are only for information. The atoms then move, by 8.9 amu^½ Å in mass-weighted distance, and give 0.22 eV to phonons, so the emission peaks at 0.92 eV. Of that relaxation, 0.05 eV is the correction for the cell's size, mostly for the ions' polarisation beyond it. The motion and its forces are only those within the cell. By the forces that set off that motion, the phonons' mean energy is 18 meV, and so the Huang–Rhys factor is 12. That makes the band 0.15 eV wide at half its height in the cold, and 0.26 eV at 300 K. The two states' parabolas cross 0.97 eV up, which is the classical barrier to capture without light. Any error in HSE06's gap passes into these energies.", "At a charge of −3 at least one starting structure didn't settle, or rearranged the whole cell, and is left out. That near the conduction-band bottom, and at so high a charge, (−1/−2) and (−2/−3) may not lie in the gap at all, given the error of the correction for the cell's size.", "These further numbers aren't settled. Another state at a charge of −3 isn't counted, since the whole cell rearranged. If it is counted, then by r²SCAN+rVV10's own states, at +1, 0, −1, −2 and −3, (−1/−3) lies 0.39 eV below the conduction-band bottom."]}, "run_times": {"this_property": ["Our DFT code, r²SCAN single point, 2 runs (8 atoms): 8 s (48 k-points) and 11 s (180 k-points) on 4 vCPUs.", "Our DFT code, r²SCAN single point with band energies, 3 runs (8 atoms): from 8 s (48 k-points, bands at 5 k-points) to 20 s (48 k-points, bands at 106 k-points) on 4 vCPUs, summing to 36 s.", "Our DFT code, HSE06 single point with band energies (8 atoms, 50 k-points, bands at 4 k-points): 2.2 min on 16 vCPUs (AMD EPYC).", "Our DFT code, r²SCAN DFPT Γ-point phonons, permittivity and Born charges with their ground state (8 atoms, 72 k-points, further k-points of its own for the field's response): 76 s on 16 vCPUs (Intel Xeon).", "pydefect, finite-size charge corrections, 34 runs: 2 to 3 s each on 4 vCPUs, summing to 71 s.", "Its runs, timed or not, include those on the perfect crystal, and any on an element, but not those behind its hull of competing phases."]}}